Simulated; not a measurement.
{"formula": "Zr2TiTe4", "space_group": "C2/m", "property": "altermagnetism and spin splitting", "method": {"name": "r²SCAN+rVV10", "program": "dft", "known_error": "Its classing of a given order agreed with a second analysis for all 137 antiferromagnets in our tests, so it is as sure as the calculated order and structure."}, "notes": ["The values leave out spin–orbit coupling.", "The remaining notes are on the crystal's structure and ground state.", "r²SCAN+rVV10 can give a metal moments that are too large, or that the real one lacks, and can choose the wrong order."], "structure": {"cell": {"a": 15.135, "b": 3.891, "c": 7.023, "beta": 116.8}, "sites": [["Zr", "4i", 0.2517, 0, 0.2852], ["Ti", "2a", 0, 0, 0], ["Te", "4i", 0.1067, 0, 0.4434], ["Te", "4i", 0.3734, 0, 0.0432]], "relaxed_in": "r²SCAN+rVV10", "starting_structure": "a calculated one from the Alexandria database"}, "values": {"is_altermagnet": false, "largest_spin_moment_within_a_sphere_μB": 1.13}, "ground_state": {"method": "r²SCAN+rVV10", "program": "dft", "energy_above_hull_meV_per_atom": 0, "magnetic_order": "antiferromagnetic"}, "notes_on_the_results": {"notes": ["In the calculated order, spins are parallel out to 3.89 Å, and opposed in all of the Ti–Ti pairs at 7.02 Å and in none at 7.78 Å. The real crystal's pattern can be another.", "It isn't an altermagnet, since a translation takes one spin's atoms to the other's, which makes the two spins' bands the same at every k-point. None of the orders that were searched is one."]}}